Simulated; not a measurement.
{"formula": "Hg2IrBr8", "space_group": "C2/m", "property": "Bader charges", "method": {"name": "r²SCAN+rVV10, with Bader's analysis of the density", "program": "our DFT code", "known_error": "In our tests on over 100 crystals, our DFT code's and VASP's mean charges of an element differed by 0.01 e in the median, and by about 0.3 e at most, in perchlorates, where our DFT code's match a calculation with all the electrons."}, "notes": ["Sites are numbered by element in the order of the structure's list, and are given only where an element's atoms differ by 0.05 e or more.", "A Bader charge is not an oxidation state: in a salt it's usually smaller, and in an alloy it also counts how the atoms share the space.", "Our own script averages the atoms' charges, and gives any maximum of the density on a bond between two like atoms of a non-metal or metalloid to those atoms.", "The values leave out spin–orbit coupling.", "The remaining notes are on the crystal's structure and ground state.", "Without a U, the gap in r²SCAN+rVV10 of a compound with moments on an open d shell can be several times too narrow.", "The magnetic orders were compared without spin–orbit coupling, which is strong on Ir, and can change which is lowest.", "r²SCAN+rVV10 can choose the wrong magnetic order, or give one to a crystal that really has none."], "caution": "The crystal's structure or ground state is in some doubt; see the notes after the results.", "values": {"mean_charges_e": {"Hg": 0.73, "Ir": 0.82, "Br": -0.29}, "charges_of_unlike_sites_e": {"Br1": -0.29, "Br2": -0.37, "Br3": -0.24}, "mean_basin_volumes_Å3": {"Hg": 21.4, "Ir": 15.8, "Br": 33.0}}, "structure": {"cell": {"a": 11.957, "b": 7.998, "c": 6.768, "beta": 89.41}, "sites": [["Hg", "4h", 0, 0.2696, 0.5], ["Ir", "2a", 0, 0, 0], ["Br", "4i", 0.1239, 0, 0.2936], ["Br", "4i", 0.3551, 0, 0.6499], ["Br", "8j", 0.1183, 0.2181, 0.8487]], "relaxed_in": "r²SCAN+rVV10", "starting_structure": "a calculated one from the Alexandria database"}, "ground_state": {"method": "r²SCAN+rVV10", "program": "our DFT code", "energy_above_hull_meV_per_atom": 24, "magnetic_order": "antiferromagnetic"}, "notes_on_the_results": {"notes": ["The remaining notes are on the crystal's structure and ground state.", "Against the structure on which the magnetic orders were first compared, the lowest one's relaxation strains the crystal by up to 6.8% and shifts atoms by up to 0.97 Å."]}, "run_times": {"this_property": ["Our DFT code, r²SCAN+rVV10 single point with Bader charges (22 atoms, 144 k-points, spin-polarised): 59 s on 16 vCPUs (AMD EPYC)."]}}